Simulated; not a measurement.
{"formula": "YWN3", "space_group": "C2/c", "property": "point defect", "of": {"defect": "interstitial W"}, "method": {"name": "HSE06 supercell at one k-point, with the atoms held where r²SCAN left them after a search in PBEsol, and corrected for its size", "program": "VASP 6.6.1, with our DFT code for the band gap and the permittivities, and pydefect 0.10.1 for the correction", "known_error": "This sort of defect wasn't checked systematically, but donors' levels deeper than 0.1 eV were 0.3 eV from measured ones on average, and anion vacancies' 0.5 eV."}, "notes": ["Charges from +6 to 0 were calculated, in a supercell of 60 atoms whose images lie 9.5 Å apart. There, at one mean-value k-point, away from Γ, VASP relaxed 18 defect structures with PBEsol, and then, with r²SCAN, the best at each charge that the defect held. A relaxation stops, often at its first step in the second functional, once it is predicted to gain under 4 meV more in the first or 8 meV in the second, and that gain is counted. One that runs out of steps may have up to 50 meV left. The size correction (after Kumagai and Oba) uses a static permittivity of 13.3 to 17.0 by axis.", "Each charge's spin was chosen at a k-point that splits degenerate levels, and in PBEsol unless another came close there, so a higher one may be the true one. Only its likeliest places were calculated, so a lower one may have been missed. Only the nearest neighbours are listed, so longer bonds may be left out.", "The remaining notes are on the crystal's structure and ground state.", "The gap in r²SCAN is typically 20 to 30% too narrow, by our tests."], "caution": "Some of these results are doubtful; see the notes after them.", "values": {"host_band_gap_eV": 3.38, "stable_charges": [6, 4, 3, 2, 1, 0], "further_charges_may_be_stable": true, "transition_levels": [{"charges": "+6/+4", "above_valence_band_eV": 0.82, "below_conduction_band_eV": 2.55}, {"charges": "+4/+3", "above_valence_band_eV": 0.85, "below_conduction_band_eV": 2.52}, {"charges": "+3/+2", "above_valence_band_eV": 1.82, "below_conduction_band_eV": 1.55}, {"charges": "+2/+1", "above_valence_band_eV": 2.02, "below_conduction_band_eV": 1.36}, {"charges": "+1/0", "above_valence_band_eV": 2.24, "below_conduction_band_eV": 1.14}]}, "structure": {"cell": {"a": 10.997, "b": 9.484, "c": 6.237, "beta": 111.24}, "sites": [["Y", "4e", 0, 0.0893, 0.25], ["Y", "4e", 0, 0.7059, 0.25], ["W", "8f", 0.2091, 0.4093, 0.2321], ["N", "8f", 0.1112, 0.1097, 0.6535], ["N", "8f", 0.133, 0.2417, 0.154], ["N", "8f", 0.143, 0.5011, 0.4436]], "relaxed_in": "r²SCAN", "starting_structure": "a calculated one from the Materials Project"}, "ground_state": {"method": "r²SCAN", "program": "our DFT code", "energy_above_hull_meV_per_atom": 14, "magnetic_order": "none"}, "notes_on_the_results": {"notes": ["VASP then ran HSE06 on seven of the defect's structures and on the perfect cell, with the atoms held. Those are the states that were stable in r²SCAN or might become so, with any other spin that lay lowest in PBEsol but that neither of the two could hold, and the hybrid hasn't tested any other charge. The valence-band top is the perfect cell's highest level, moved by r²SCAN's step from its k-point to the true top, and the gap of 3.4 eV is HSE06's by our DFT code. These values leave out spin–orbit coupling, which narrows the ground state's gap by 0.02 eV.", "As the Fermi level rises through the gap, the defect's charge goes from +6 to +4, then +3, then +2, then +1, then 0. (+6/+4) lies 0.82 eV above the valence-band top and 2.55 eV below the conduction-band bottom. It takes more than one electron at once, but there the charge +5 lies 0.02 eV higher, so near that a negative U isn't shown. (+4/+3) lies 0.85 eV above the valence-band top and 2.52 eV below the conduction-band bottom. (+3/+2) lies 1.82 eV above the valence-band top and 1.55 eV below the conduction-band bottom. (+2/+1) lies 2.02 eV above the valence-band top and 1.36 eV below the conduction-band bottom. (+1/0) lies 2.24 eV above the valence-band top and 1.14 eV below the conduction-band bottom. No negative state was found to be stable in the gap.", "Counting from the valence-band top, the study from r²SCAN's energies, in the same gap, has (+6/+4) at 0.84 eV; (+4/+3) at 1.09 eV; (+3/+2) at 1.81 eV; (+2/+1) at 1.87 eV; (+1/0) at 2.24 eV.", "At a charge of +4, it has 4 N at 1.76 to 2.10 Å, and 3 N atoms have moved 0.7 to 0.8 Å towards it. At a charge of +3, with one unpaired electron and 71% of the atoms' spin on one W, it has 6 N at 2.03 to 2.43 Å, and one Y atom has moved 1.0 Å away from it. At a charge of +2, it has 5 N at 1.98 to 2.22 Å, and one N atom has moved 0.8 Å towards it. At a charge of +6, it has 5 N at 1.73 to 2.10 Å, and one W atom has moved 1.0 Å away from it. At a charge of +1, with one unpaired electron and 59% of the atoms' spin on one W, it has 4 N at 1.98 to 2.16 Å.", "At a charge of +6 at least one starting structure didn't settle, or rearranged the whole cell, and is left out. Where W has a partly filled d or f shell, its levels are less sure, since its structures and spins come from semilocal functionals, and a hybrid too can misplace such a shell. No run was made at a negative charge, since the search stops where PBEsol shows no level of the defect's own for more electrons, so such a state isn't ruled out. At a charge of +6 the correction for the cell's size is 5.0 eV. It takes the charge as a point, and hasn't been tested here at so high a charge, so what rests on that state is less sure than usual.", "The charges +2 and +1 are stable by 0.11 eV at most, which is within this method's error, so they may not all be stable. HSE06 often makes so wide a gap too narrow, by a few tenths of an eV or, in the widest, by over 2 eV, so levels may lie further from one edge or both than is given, and one just inside the true gap may be missed.", "The remaining notes are on the crystal's structure and ground state.", "The crystal lies 14 meV per atom above another structure of this formula, one from our own calculations in space group Pnma."]}, "run_times": {"this_property": ["Our DFT code, r²SCAN single point (20 atoms, 36 k-points): 11 s on 4 vCPUs (Intel Xeon 6975P-C).", "Our DFT code, HSE06 single point with band energies (20 atoms, 36 k-points, bands at 7 k-points): 3.3 min on 16 vCPUs (AMD EPYC).", "Our DFT code, r²SCAN single point with band energies (20 atoms, 75 k-points, bands at 4 k-points): 19 s on 4 vCPUs (Intel Xeon Platinum 8488C).", "Our DFT code, r²SCAN DFPT Γ-point phonons, permittivity and Born charges with their ground state (20 atoms, 48 k-points, further k-points of its own for the field's response): 5 s on one H100 GPU.", "pydefect, finite-size charge corrections, 28 runs: 2 to 3 s each on 4 vCPUs (AMD EPYC), summing to 73 s.", "Its runs, timed or not, include those on the perfect crystal, and the semilocal search for the defect's structures."]}}